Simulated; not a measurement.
{"material": "amorphous Zr₀.₉Si₀.₁O₁.₇₁N₀.₁₉ on monolayer WS₂", "family": "amorphous insulators on monolayer channels", "design": {"channel": "WS2", "host": "Zr", "guest": "Si", "share": 0.1, "nitrogen": 0.1}, "what": "one cell of amorphous Zr₀.₉Si₀.₁O₁.₇₁N₀.₁₉", "formula": "Zr31N6O61Si4", "method": "Quenched from the melt with the learned potential PET-MAD, which also gave the vibrations, and relaxed with its cell in r²SCAN (our DFT code). The gap with vibrations is from one snapshot, so its difference from the gap at rest is noisy. A gap is at Γ. It passes over one filled level for every 20 anions, and up to as many empty ones that are spread over fewer than ten atoms. The optical permittivity is from r²SCAN in VASP.", "check_against_measurements": {"summary": "This method failed its check, against 20 barriers for holes by photoemission on MoS₂ and WS₂ of one or more layers. A change of insulator was 1.31 eV off (root mean square), where 0.5 was allowed and predicting no change gives 1.28. The values were 1.0 eV off, and the worst, one each of TiO₂ and ZnO, 2.5 eV. Three changes of channel on silica were 0.95 eV off, against 0.57. Six conduction edges by internal photoemission were from 0.4 eV too low to 1.4 eV too high. These figures are from before hydrogen was tethered to the anions in the melt. The channel's gap, which the barrier for electrons subtracts, is unchecked, as are the density, the permittivity and the bonds.", "properties": {}}, "caveats": ["By our own rule, a cell is partly crystallised if its cations' strongest Bragg peak is over half a perfect crystal's. Glassy ones have 0.15 to 0.4 of it, and some lie between.", "The hybrid's gaps of these glasses can miss those of real films by about 2 eV either way. Silica's is 9.9 eV against a measured 8.9 (Afanas'ev and Stesmans, 2000)."], "quench_ps": 14.4, "partly_crystallised": false, "density_g_cm3": 4.737, "optical_permittivity_zz": 4.363, "gap_ev": {"r2scan": 3.96, "hse06": 4.887, "dielectric_dependent_pbe0": 5.468, "dielectric_dependent_pbe0_with_vibrations": 5.188}, "cations": {"Si": {"anions_around": 4.0, "median_bond_angstrom": 1.646}, "Zr": {"anions_around": 6.097, "median_bond_angstrom": 2.12}}, "largest_force_left_ev_angstrom": 0.041, "structure_from_learned_potential": {"lattice_angstrom": [[11.183, 0.0, 0.0], [0.0, 11.183, 0.0], [0.0, 0.0, 11.183]], "sites_fractional": [["O", 0.5442, 0.9062, 0.2087], ["Zr", 0.4683, 0.0618, 0.1709], ["Zr", 0.4942, 0.2236, 0.9397], ["Zr", 0.7463, 0.7983, 0.3349], ["O", 0.7104, 0.3021, 0.3888], ["O", 0.0908, 0.8134, 0.411], ["O", 0.9084, 0.1396, 0.5081], ["Zr", 0.1007, 0.4928, 0.9365], ["Zr", 0.8538, 0.9153, 0.8054], ["Zr", 0.8837, 0.6622, 0.0526], ["O", 0.8938, 0.5774, 0.2184], ["O", 0.6197, 0.6841, 0.6389], ["Zr", 0.1609, 0.2279, 0.8552], ["Zr", 0.7516, 0.4212, 0.9504], ["O", 0.8277, 0.7078, 0.4568], ["O", 0.7314, 0.5166, 0.8001], ["O", 0.2015, 0.8708, 0.6568], ["O", 0.4195, 0.7762, 0.6305], ["Zr", 0.136, 0.7572, 0.8263], ["O", 0.9238, 0.4982, 0.9735], ["Zr", 0.1274, 0.5222, 0.6405], ["Si", 0.8903, 0.1466, 0.8936], ["O", 0.8587, 0.2679, 0.9578], ["O", 0.7806, 0.3177, 0.6515], ["N", 0.0295, 0.6659, 0.6922], ["O", 0.4091, 0.6486, 0.3944], ["O", 0.2866, 0.0928, 0.2511], ["Zr", 0.234, 0.6887, 0.1024], ["O", 0.2306, 0.5916, 0.8014], ["Zr", 0.9762, 0.7542, 0.5389], ["N", 0.921, 0.9255, 0.6157], ["O", 0.5127, 0.12, 0.7843], ["Zr", 0.4771, 0.7495, 0.2651], ["N", 0.0077, 0.1421, 0.7981], ["O", 0.4174, 0.6348, 0.1411], ["O", 0.5017, 0.4195, 0.9822], ["O", 0.4117, 0.9974, 0.6049], ["Zr", 0.1891, 0.9545, 0.3294], ["O", 0.8629, 0.4668, 0.4084], ["O", 0.3376, 0.2736, 0.4978], ["N", 0.5944, 0.1531, 0.0773], ["O", 0.445, 0.4774, 0.6933], ["Zr", 0.8602, 0.3128, 0.5042], ["O", 0.0669, 0.976, 0.2043], ["O", 0.3067, 0.3577, 0.2686], ["O", 0.3428, 0.2804, 0.8197], ["Si", 0.8378, 0.0127, 0.5181], ["O", 0.7026, 0.0281, 0.5774], ["O", 0.0816, 0.3066, 0.2968], ["Si", 0.3279, 0.8795, 0.5869], ["O", 0.7815, 0.0883, 0.8089], ["N", 0.1639, 0.5934, 0.2428], ["Zr", 0.5049, 0.3114, 0.4167], ["O", 0.4, 0.037, 0.9969], ["O", 0.0369, 0.9047, 0.8156], ["O", 0.2873, 0.8114, 0.2329], ["O", 0.7184, 0.6011, 0.0129], ["O", 0.1891, 0.1889, 0.6482], ["O", 0.5728, 0.4791, 0.4605], ["Zr", 0.6659, 0.1918, 0.7077], ["O", 0.3659, 0.2642, 0.077], ["O", 0.1402, 0.0635, 0.4677], ["O", 0.2734, 0.5792, 0.5528], ["O", 0.2505, 0.0524, 0.8071], ["O", 0.8959, 0.0243, 0.9811], ["Zr", 0.023, 0.4915, 0.3142], ["Zr", 0.2087, 0.2377, 0.1589], ["Zr", 0.6909, 0.2304, 0.2087], ["Zr", 0.9019, 0.9887, 0.1594], ["O", 0.181, 0.1042, 0.0107], ["O", 0.052, 0.3662, 0.5313], ["Zr", 0.7152, 0.4915, 0.3015], ["Zr", 0.478, 0.5931, 0.5656], ["O", 0.8316, 0.9533, 0.3839], ["Zr", 0.1659, 0.2439, 0.4618], ["O", 0.6436, 0.2941, 0.8556], ["Zr", 0.6744, 0.6751, 0.8339], ["O", 0.0654, 0.591, 0.4635], ["O", 0.3099, 0.8613, 0.4453], ["Zr", 0.3798, 0.1755, 0.6674], ["O", 0.8376, 0.1364, 0.2194], ["O", 0.2743, 0.5186, 0.0154], ["Zr", 0.4082, 0.4422, 0.1448], ["N", 0.0781, 0.6794, 0.9893], ["O", 0.4996, 0.6608, 0.8738], ["O", 0.5499, 0.4025, 0.2479], ["O", 0.6422, 0.6573, 0.2687], ["O", 0.8327, 0.821, 0.1678], ["O", 0.835, 0.7664, 0.9025], ["Zr", 0.403, 0.5195, 0.8579], ["O", 0.6834, 0.8604, 0.7614], ["O", 0.5345, 0.1665, 0.3102], ["O", 0.1061, 0.3971, 0.7833], ["Zr", 0.2246, 0.6776, 0.3971], ["Zr", 0.0878, 0.0285, 0.6753], ["Si", 0.2687, 0.0025, 0.9463], ["O", 0.5962, 0.8309, 0.4328], ["O", 0.751, 0.3926, 0.1505], ["O", 0.1265, 0.3273, 0.0145], ["O", 0.538, 0.2356, 0.5829], ["O", 0.2471, 0.8579, 0.9562], ["Zr", 0.5859, 0.8648, 0.6091]]}, "structure_after_r2scan": {"lattice_angstrom": [[11.274, 0.113, 0.004], [0.113, 11.245, 0.056], [0.004, 0.056, 11.063]], "sites_fractional": [["O", 0.541, 0.9043, 0.2053], ["Zr", 0.4695, 0.0628, 0.1715], ["Zr", 0.4951, 0.2283, 0.9371], ["Zr", 0.7461, 0.7953, 0.3332], ["O", 0.7142, 0.306, 0.3829], ["O", 0.0923, 0.8135, 0.4131], ["O", 0.9052, 0.1403, 0.4975], ["Zr", 0.102, 0.4925, 0.9377], ["Zr", 0.8517, 0.9174, 0.8043], ["Zr", 0.8836, 0.6613, 0.0505], ["O", 0.8974, 0.5741, 0.2162], ["O", 0.6207, 0.6848, 0.6351], ["Zr", 0.1584, 0.2268, 0.8544], ["Zr", 0.7561, 0.4214, 0.9445], ["O", 0.8295, 0.7093, 0.459], ["O", 0.7373, 0.5191, 0.794], ["O", 0.2045, 0.8696, 0.6638], ["O", 0.4219, 0.7737, 0.6333], ["Zr", 0.1328, 0.758, 0.8293], ["O", 0.9258, 0.4978, 0.9691], ["Zr", 0.128, 0.5238, 0.6413], ["Si", 0.8894, 0.1447, 0.8933], ["O", 0.859, 0.2662, 0.9572], ["O", 0.7773, 0.3153, 0.6494], ["N", 0.0306, 0.6686, 0.6946], ["O", 0.4112, 0.654, 0.3977], ["O", 0.2873, 0.0905, 0.253], ["Zr", 0.2313, 0.687, 0.1066], ["O", 0.2296, 0.594, 0.8024], ["Zr", 0.9758, 0.7573, 0.5396], ["N", 0.9222, 0.9302, 0.6135], ["O", 0.5144, 0.1212, 0.7851], ["Zr", 0.4775, 0.7482, 0.2627], ["N", 0.007, 0.1423, 0.7983], ["O", 0.4167, 0.6335, 0.1408], ["O", 0.4971, 0.4212, 0.9795], ["O", 0.4122, 0.9936, 0.6089], ["Zr", 0.1894, 0.9537, 0.3306], ["O", 0.8624, 0.4688, 0.4081], ["O", 0.3309, 0.2709, 0.503], ["N", 0.5935, 0.1518, 0.0745], ["O", 0.4478, 0.4804, 0.7009], ["Zr", 0.8579, 0.3134, 0.5015], ["O", 0.0644, 0.9762, 0.2079], ["O", 0.3285, 0.3528, 0.2812], ["O", 0.3386, 0.2736, 0.8193], ["Si", 0.8368, 0.0147, 0.5126], ["O", 0.7027, 0.0304, 0.5722], ["O", 0.0953, 0.31, 0.2939], ["Si", 0.3291, 0.8773, 0.5921], ["O", 0.7814, 0.091, 0.8071], ["N", 0.168, 0.5901, 0.2486], ["Zr", 0.4901, 0.3131, 0.4087], ["O", 0.3962, 0.0341, 0.0016], ["O", 0.0336, 0.9047, 0.8154], ["O", 0.2846, 0.8072, 0.2368], ["O", 0.7198, 0.6006, 0.0088], ["O", 0.1852, 0.1865, 0.6516], ["O", 0.564, 0.4729, 0.4597], ["Zr", 0.6624, 0.1929, 0.7027], ["O", 0.3666, 0.2658, 0.0788], ["O", 0.1388, 0.0611, 0.4706], ["O", 0.2751, 0.5768, 0.5543], ["O", 0.2468, 0.0503, 0.8113], ["O", 0.8942, 0.0224, 0.9817], ["Zr", 0.0256, 0.4918, 0.319], ["Zr", 0.2127, 0.2362, 0.1586], ["Zr", 0.6891, 0.2318, 0.2059], ["Zr", 0.8999, 0.9868, 0.1636], ["O", 0.1793, 0.1056, 0.0162], ["O", 0.0491, 0.3679, 0.5267], ["Zr", 0.7167, 0.4879, 0.2971], ["Zr", 0.4809, 0.5915, 0.5669], ["O", 0.8311, 0.9509, 0.3786], ["Zr", 0.1629, 0.2407, 0.4661], ["O", 0.6427, 0.2967, 0.8532], ["Zr", 0.6776, 0.677, 0.8303], ["O", 0.0655, 0.5935, 0.4665], ["O", 0.3083, 0.8619, 0.4494], ["Zr", 0.3788, 0.1727, 0.6685], ["O", 0.8353, 0.1369, 0.2163], ["O", 0.2738, 0.5194, 0.0181], ["Zr", 0.4094, 0.4428, 0.1459], ["N", 0.0767, 0.6779, 0.9933], ["O", 0.5042, 0.6681, 0.8736], ["O", 0.5544, 0.4016, 0.2423], ["O", 0.6433, 0.6561, 0.2701], ["O", 0.8337, 0.8184, 0.1664], ["O", 0.8363, 0.7657, 0.899], ["Zr", 0.4039, 0.5325, 0.8617], ["O", 0.6867, 0.8601, 0.7551], ["O", 0.5367, 0.1675, 0.3096], ["O", 0.1078, 0.3988, 0.7823], ["Zr", 0.2264, 0.6785, 0.4014], ["Zr", 0.0878, 0.0265, 0.6762], ["Si", 0.2661, 0.0014, 0.952], ["O", 0.5968, 0.8342, 0.4295], ["O", 0.7512, 0.3919, 0.1439], ["O", 0.1284, 0.3281, 0.0156], ["O", 0.5315, 0.234, 0.5788], ["O", 0.2413, 0.8587, 0.9629], ["Zr", 0.5841, 0.8665, 0.6058]]}, "run_times": ["r²SCAN and HSE06 on the channel in our DFT code, 2 runs (3 to 12 atoms): 22 to 28 s each on 16 vCPUs (AMD EPYC, Intel Xeon).", "melt, quench and vibrations of the glass with PET-MAD, 6 runs (102 atoms): 2,022 to 2,582 s each on 4 vCPUs (AMD EPYC).", "r²SCAN relaxation of the glass in our DFT code, 6 runs (102 atoms): 144 to 319 s each on 16 vCPUs (AMD EPYC, Intel Xeon).", "levels of the glass in our DFT code, once with HSE06 and twice with dielectric-dependent PBE0, 6 runs (102 atoms): 202 to 369 s each on 16 vCPUs (AMD EPYC).", "melt and quench of the film with PET-MAD, 16 runs (125 atoms): 2,022 to 3,255 s each on 4 vCPUs (AMD EPYC).", "relaxation of the sheet on the film with PET-MAD and D3, 16 runs (161 atoms): 455 to 691 s each on 4 vCPUs (AMD EPYC).", "r²SCAN+rVV10 relaxation of the stack in our DFT code, 16 runs (161 atoms): 67 to 342 s each on 16 vCPUs (AMD EPYC, Intel Xeon)."]}